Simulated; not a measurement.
{"step": "SiH3Cl* → SiH2Cl* + H*", "face": "ZrSi₂(021)", "about": "Part of a network of reactions for the thermal atomic layer deposition of ZrSi2 on itself. The slab was cut from the crystal at rev-vdW-DF2's lattice (a = 3.698, b = 14.789, c = 3.674 Å), and is 8.9 Å thick, with its lowest 56% of atoms held and Si outermost. In rev-vdW-DF2 it had the lowest surface energy, by only 2.8%, of 36 endings of 9 low-index faces that aren't polar, each in its smallest cell, at chemical potentials midway between those of the film's equilibria with its two neighbouring solids. In rev-vdW-DF2's tests of this slab with Cl, CO and an adatom, a finer k-mesh than the energies' moved an energy of adsorption by up to 0.02 eV (1.3%), a wider cell (where the site was the same) by 0.03 eV (2.3%), and more held layers by 0.10 eV (7.1%), where the percentages are of those energies' mean size. By rev-vdW-DF2's static energies this ending would take up more Si even at the film's Si-poor limit, so a lone fragment here binds to a face that would probably be partly covered.", "method": "Plane-wave PAW DFT in our DFT code. rev-vdW-DF2 made the structures and vibrations, from starts that learned potentials proposed, and r²SCAN+rVV10, optB88-vdW and RPBE are single points on those structures. optB88-vdW is close kin to rev-vdW-DF2, so their agreement shows little, and RPBE has no dispersion, so it binds large fragments too weakly. A star marks what is adsorbed. Each fragment is alone in its cell on a clean face, where a film that grows is crowded and rough. Energies are electronic, with no zero-point energy unless they say so. The slab is Zr18Si36, with its lowest 30 atoms held, in a cell of 0.92 nm² by 25 Å, with a dipole correction. Its k-mesh is 2×2 shifted for structures and 3×3 for energies, which are extrapolated from a Gaussian smearing of 0.2 eV. Each energy had a search for lower electronic states. rev-vdW-DF2's also tested for a magnet, and the other methods have spin only where it found one. Wavenumbers are with the slab held still, so by the reduced mass the stretch of a bond to one of its atoms is too low, by up to about half where that atom is much the lighter. Reactants and products are each at their lowest found, and apart, from runs that aren't among those timed here. For a metal complex that any cycle doses, a whole silane, H2, O2, O3 and N2O, that is only among the forms in which it lands from the gas. Free molecules and solids were relaxed in rev-vdW-DF2 too, in cells and meshes of their own, and each method has one cutoff for them and the slab. Atoms count as bonded within 1.22 times the sum of their covalent radii plus 0.1 Å, and hollows of different stacking aren't told apart.", "search": "The learned potential PET-MAD began 18 scans and 40 guesses with the bonds half made, and refined the lowest, which it also tried at 24 other places. Another learned potential climbed from 32 copies of the lowest tops. DFT tried 4 of the lowest paths, and a lower one may exist. Moves between sites and conformers are taken to be faster than the step. One calculator jumped between all these structures, which is the likely cause of any warning on its trajectory's energy.", "known_errors": ["Against 15 barriers of small molecules on Ru, Rh, Ir and NiAl, derived from measurements (three are those of functionals that match molecular beams, one of them RPBE), the mean absolute error was 0.41 eV (46% of the mean size) in rev-vdW-DF2, 0.50 (55%) in r²SCAN+rVV10, 0.35 (39%) in optB88-vdW and 0.16 (18%) in RPBE. On average rev-vdW-DF2 put the 7 from the gas 0.56 eV (77%) too low, the 5 splittings on the surface 0.29 eV (31%) too low and the 3 recombinations 0.28 eV (22%) too high. In rev-vdW-DF2, 29 differences between them of over 0.2 eV (0.87 on average) were 58% off, and 86% had the right sign. So rev-vdW-DF2 missed our pass mark (0.2 eV and 25%, with differences under 50% off and 85% right in sign). RPBE met it. Trends between faces are barely tested. No measured case had a halogen, a precursor or a large ligand, or was on Mo or a silicide.", "A random 162 steps were searched again on PET-MAD alone, about three times as hard and from another seed. In rev-vdW-DF2 its top was over 0.1 eV lower (about 14% of a typical barrier) in 24, and that much higher in 11. Only 10 of the lower ones were converged saddles that lead to the products, and those were at most 0.5 eV lower.", "As a test of the program alone, VASP made r²SCAN+rVV10 single points on the same structures for 1099 steps of smaller fragments without spin. Its barriers differed from our DFT code's by a mean 0.004 eV (0.6% of their mean size), and by at most 0.03."], "outcome": "The top is a saddle that was converged on DFT's forces, with a negative curvature along its mode. DFT relaxations from its two sides gave the structures before and after it. Those could stop at 0.05 eV/Å, so either may be a shelf and no true minimum. It's the highest point of a path of several stages, not all of which DFT followed. The reactants are still whole on both sides of this saddle, so it only changes how they're bound. A further search went on from there towards the products, and its top lies 0.13 eV lower in rev-vdW-DF2.", "reaction_energy_eV": {"rev-vdW-DF2": -1.22, "r²SCAN+rVV10": -1.41, "optB88-vdW": -1.15, "RPBE": -1.06, "range": "0.35 eV, 29% of their mean size (0.26 eV without RPBE)", "signs": "agree"}, "in_rev-vdW-DF2": {"apart": {"SiH3Cl*": "Si to 1 Zr; H to 1 Zr", "H*": "H to 1 Si and 1 Zr", "SiH2Cl*": "Si to 1 Si and 1 Zr; H to 1 Zr"}, "along_the_path": {"before": {"parting_Si1–H2_Å": 1.48, "bonded": "Si to 1 Zr; H to 1 Zr"}, "top": {"eV_against_the_top_on_the_structures_mesh": 0.0, "parting_Si1–H2_Å": 1.56, "bonded": "Si to 1 Zr; H to 1 Zr (×2)"}, "after": {"eV_against_the_top_on_the_structures_mesh": -0.2, "parting_Si1–H2_Å": 1.64, "bonded": "Si to 1 Si and 2 Zr; H to 1 Zr (×2)"}}, "at_the_top": {"bonds_to_the_slab_Å": {"Si1–Zr(s)": [3.02], "H2–Zr(s)": [2.3], "H3–Zr(s)": [2.11]}, "own_bonds_Å": {"Si1–H2": 1.56, "Si1–H3": 1.55, "Si1–H4": 1.49, "Si1–Cl5": 2.09}, "bader_charges_e": {"Si1": 2.45, "H2": -0.65, "H3": -0.68, "H4": -0.63, "Cl5": -0.74}, "work_function_eV": {"clean": 4.95, "with_it": 4.98}, "d_band_centre_of_the_bonded_atoms_when_clean_eV": 1.31, "largest_move_of_a_slab_atom_Å": 0.16, "wavenumbers_cm-1": "97i 41 63 78 181 457 482 597 656 736 892 1075 1606 1724 2158", "structure_Å": "Si1 0.00 0.00 1.60; H2 1.05 0.84 0.83; H3 -1.27 -0.75 1.10; H4 0.80 -0.97 2.39; Cl5 -0.81 1.29 3.04; Zr(s) -1.30 -0.75 -1.01; Zr(s) 0.76 2.23 -0.99"}}, "notes": ["SiH3Cl* is taken as it lands from the gas, with no full bond from its Si to the slab. A form with one may be much lower, and may be the one in which it lands on another face."], "run_times": ["a search for a fragment's poses with the learned potential PET-MAD (59 atoms): 170 s on 16 vCPUs (Intel Xeon).", "a search for a step's saddles with the learned potential PET-MAD, 2 runs (59 atoms): 753 to 1,082 s each on 16 vCPUs (AMD EPYC, Intel Xeon).", "rev-vdW-DF2 search for a saddle and its ends in our DFT code, with the learned potential PET-MAD choosing the steps, 3 runs (59 atoms): 264 to 506 s each on 16 vCPUs (AMD EPYC, Intel Xeon).", "rev-vdW-DF2 relaxation of a slab in our DFT code (54 atoms): 18 s on 16 vCPUs (AMD EPYC).", "rev-vdW-DF2 single point on a slab in our DFT code, with a search for lower electronic states, 3 runs (54 to 59 atoms): 11 to 117 s each on 16 vCPUs (AMD EPYC).", "r²SCAN+rVV10 single point on a slab in our DFT code, with a search for lower electronic states, 2 runs (54 to 59 atoms): 90 to 105 s each on 16 vCPUs (Intel Xeon).", "optB88-vdW single point on a slab in our DFT code, with a search for lower electronic states, 2 runs (54 to 59 atoms): 47 to 50 s each on 16 vCPUs (Intel Xeon).", "RPBE single point on a slab in our DFT code, with a search for lower electronic states, 2 runs (54 to 59 atoms): 16 to 38 s each on 16 vCPUs (AMD EPYC, Intel Xeon).", "searches for saddles and their ends with a learned potential, and not DFT (59 atoms): 25 s on one shared H100.", "rev-vdW-DF2 force constants of an adsorbate by finite differences in our DFT code (59 atoms): 892 s on 16 vCPUs (Intel Xeon)."]}